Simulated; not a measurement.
{"conductor": "Ru (hcp)", "grain_boundary": "asymmetric 86° boundary (8 -9 1 5)/(4 -3 -1 -15)", "guest": "C", "series": ["One C atom in each repeat of the asymmetric 86° boundary (8 -9 1 5)/(4 -3 -1 -15) of Ru (hcp)"], "method_of_the_energies": "Plane-wave PAW DFT in our DFT code, at 0 K, without vibrations or spin–orbit coupling. The periodic cell has 234 atoms, and two boundaries about 15 Å apart, which an inversion makes alike. r²SCAN relaxed its atoms (to 0.015 eV/Å, on a coarser mesh, and without the program's test for saddles) and its third vector. The energies are single points on a mesh of 20 k-points in the whole zone, in a single layer along the normal, with a Gaussian smearing of 0.15 eV extrapolated to none, and with the search for lower electronic states on. Those in PBEsol and RPBE are on r²SCAN's structures, scaled evenly to each method's own bulk volume. The plane waves fade out smoothly around 540 eV in r²SCAN, 510 eV in PBEsol and 510 eV in RPBE. The segregation energy is the cost of moving the guest to the boundary from the perfect crystal, so a negative one favours the boundary. In the perfect crystal the guest has the lowest of 3 forms that r²SCAN relaxed, in holes that a learned potential proposed or in an atom's place. That cell is fixed, and has 144 sites and 66 k-points. Any of the host's atoms that are gained or lost count at the bulk's energy. The clean boundary has the same cutoffs and k-points.", "method_of_the_resistance": "Landauer transmission at zero bias between two semi-infinite perfect crystals, from plane-wave PAW DFT in our DFT code, in r²SCAN, PBEsol and LAK (the meta-GGA of Lebeda, Aschebrock and Kümmel), all on one structure. The junction's potential comes from a slab of 350 atoms, with about 15 Å or more of each crystal, k-points that span 38 Å or more, a Gaussian smearing of 0.1 eV and no search for lower electronic states. Each crystal's potential comes from a bulk run of its own. The plane waves fade out smoothly around 540 eV in r²SCAN, 510 eV in PBEsol and 570 eV in LAK. The conductance per area, G, is averaged over the electrons' energies at 300 K, with the atoms at rest, and is summed over 52 inequivalent k-points in r²SCAN, on a fixed mesh of 10×10. With G₁ and G₂ the perfect crystals' ballistic conductances, the specific resistance is 1/G − (1/G₁ + 1/G₂)/2, a formula that takes the arriving electrons' directions to be randomised. 1 fΩ m² is 10⁻¹⁵ Ω m². The junction is one boundary of the periodic cell, cut midway to the next on each side, and not relaxed again. The program's second, refined self-consistent run was left out.", "structure_found_by": "The clean boundary is the lowest that r²SCAN relaxed after a search on learned potentials. The learned potential PET-MAD relaxed one C atom in each of 161 of the boundary's holes, which gave 84 unlike sites that lie within 4 Å of its plane and beside a disturbed atom. This series takes that potential's three lowest, and others spread evenly over its ranks. This one was number 1 from the lowest, and r²SCAN relaxed it, with no annealing. The guests repeat with the cell.", "tests": "For three lone O and C atoms at such boundaries in Ru and Cu, finer meshes at the boundary changed the segregation energy by at most 0.025 eV (2.5%). A finer sum over k-points, with 15 Å of each crystal in place of 11, changed the added resistance by at most 3% of itself. Thicker grains weren't tested with a guest. Without one, grains about 1.7 times as thick changed the resistance by 7% in MoSi2, by 4% in Cu and by under 2% in seven other conductors. On 15 ordered grain boundaries in 11 conductors, 25 Å of each crystal in the slab changed the resistance by at most 0.5%. As a second code, SIESTA with TBtrans repeated 21 of our smaller general boundaries and faults in PBEsol, on the same structures and by the same formula. Of those, 9 had guests, and all were drawn at random. Our DFT code's whole resistance differed from SIESTA's by a median 0.9%, and by at most 19%.", "lab_check": "We found no usable measurement of what a known amount of an impurity adds to a boundary's resistance. On elemental metals' clean boundaries this method missed its lab check, as in earlier studies, since real polycrystals resisted up to several times as much. These energies haven't been compared with measurements.", "geometry": {"chosen": "At random, from the boundaries with unlike planes on the two sides that fit a small periodic cell, are turned by over 15° and lie over 10° from a symmetric one. It stands for a general boundary, but isn't a draw from a real film's.", "lower grain": {"plane": "(8 -9 1 5)", "along_x": "[0 -1 1 -2]"}, "upper grain": {"plane": "(4 -3 -1 -15)", "along_x": "[-2 -5 7 0]"}, "disorientation_deg": 86, "that_smallest_equivalent_rotation's_axis_from_the_boundary's_normal_deg": 52, "largest_strain_of_either_grain_in_the_plane_percent": 0.14, "r²SCAN_lattice_constants_A": [2.704, 2.704, 4.262]}, "guests_per_nm2": 0.97, "segregation_energy_eV": {"r²SCAN": -1.64, "PBEsol": -1.7, "RPBE": -1.43}, "resistance": {"r²SCAN": {"specific_resistance_fOhm_m2": 0.824, "conductance_per_fOhm_m2": 0.6976, "perfect_crystal's_ballistic_conductance_per_fOhm_m2": {"lower grain": 1.53, "upper grain": 1.76}, "percent_of_channels_reflected": {"lower grain": 54.5, "upper grain": 60.4}, "percent_that_must_reflect_for_want_of_a_channel_at_the_same_wavevector_of_this_cell": {"lower grain": 0.0, "upper grain": 13.0}, "change_in_the_resistance_on_every_other_k_point_percent": 0.3}, "PBEsol": {"specific_resistance_fOhm_m2": 0.825, "conductance_per_fOhm_m2": 0.6957, "perfect_crystal's_ballistic_conductance_per_fOhm_m2": {"lower grain": 1.53, "upper grain": 1.75}, "percent_of_channels_reflected": {"lower grain": 54.4, "upper grain": 60.3}, "percent_that_must_reflect_for_want_of_a_channel_at_the_same_wavevector_of_this_cell": {"lower grain": 0.0, "upper grain": 13.0}, "change_in_the_resistance_on_every_other_k_point_percent": 0.2}, "LAK": {"specific_resistance_fOhm_m2": 0.833, "conductance_per_fOhm_m2": 0.694, "perfect_crystal's_ballistic_conductance_per_fOhm_m2": {"lower grain": 1.54, "upper grain": 1.77}, "percent_of_channels_reflected": {"lower grain": 54.8, "upper grain": 60.7}, "percent_that_must_reflect_for_want_of_a_channel_at_the_same_wavevector_of_this_cell": {"lower grain": 0.0, "upper grain": 13.0}, "change_in_the_resistance_on_every_other_k_point_percent": 0.4}}, "its_range_across_methods_as_percent_of_their_mean": 1.1, "resistivity_that_one_such_boundary_across_a_line_every_10_nm_would_add_uOhm_cm": {"r²SCAN": 8.24, "PBEsol": 8.25, "LAK": 8.33}, "the_clean_boundary": {"r²SCAN_energy_J_m2": 2.27, "specific_resistance_fOhm_m2": {"r²SCAN": 0.814, "PBEsol": 0.816, "LAK": 0.822}}, "added_resistance": {"fOhm_m2": {"r²SCAN": 0.01, "PBEsol": 0.009, "LAK": 0.011}, "as_percent_of_the_clean": {"r²SCAN": 1.2, "PBEsol": 1.1, "LAK": 1.3}, "agreement": "It's within our margin of 1.5% in every method.", "fOhm_m2_on_every_other_k_point": {"r²SCAN": 0.006, "PBEsol": 0.006, "LAK": 0.007}}, "the_boundary": {"about": "In r²SCAN, against the perfect crystal with as many atoms. An atom is disturbed if its dozen or so nearest neighbours lie, as a root mean square, over 0.26 Å from their places on either side. Those counts, the distances and the holes are of the host's atoms alone. A guest's neighbours reach to 1.25 times its shortest bond to another element, allowing for the atoms' sizes.", "guests": [{"height_over_the_boundary's_plane_A": 0.2, "neighbours_A": [["Ru", 2.08], ["Ru", 2.08], ["Ru", 2.1], ["Ru", 2.11], ["Ru", 2.24], ["Ru", 2.29], ["Ru", 2.37]], "Voronoi_volume_A3": 9.7, "Bader_charge_e": -0.9}], "the_guest_in_the_bulk": {"sort": "an added atom", "neighbours_A": [["Ru", 2.0], ["Ru", 2.0], ["Ru", 2.0], ["Ru", 2.0], ["Ru", 2.0], ["Ru", 2.0]], "Voronoi_volume_A3": 8.0, "Bader_charge_e": -0.9}, "farthest_that_a_host_atom_moved_A": 0.11, "with_the_guests": {"repeat's_area_A2": 103.6, "excess_volume_A3_per_A2": 0.36, "disturbed_atoms_per_nm2": 38.6, "thickness_of_their_layer_A": 6.7, "change_in_pairs_within_3.24_A_per_nm2": {"Ru–Ru": -19.3}, "shortest_distances_A": {"Ru–Ru": {"here": 2.38, "in_the_bulk": 2.64}}, "roomiest_hole's_distance_to_its_atoms_A": {"here": 2.19, "in_the_bulk": 1.89}}, "clean": {"repeat's_area_A2": 103.6, "excess_volume_A3_per_A2": 0.33, "disturbed_atoms_per_nm2": 38.6, "thickness_of_their_layer_A": 6.7, "change_in_pairs_within_3.24_A_per_nm2": {"Ru–Ru": -19.3}, "shortest_distances_A": {"Ru–Ru": {"here": 2.38, "in_the_bulk": 2.64}}, "roomiest_hole's_distance_to_its_atoms_A": {"here": 2.19, "in_the_bulk": 1.89}}}, "structure": {"repeat_in_the_plane_A": [[9.7382, 0.0, 0.0], [0.3638, 10.6345, 0.0]], "lower_crystal": {"fills_the_heights_below_A": -0.13, "vectors_A": [[9.7382, 0.0, 0.0], [0.3638, 10.6345, 0.0], [1.1266, -2.4437, 0.2608]], "atoms_A": [["Ru", 5.617, 1.09, -0.022], ["Ru", 4.123, 0.629, 2.108]]}, "atoms_between_A": [["Ru", 5.618, 1.088, -0.02], ["Ru", 4.484, 9.546, 0.02], ["Ru", 7.106, 9.278, 0.234], ["Ru", 5.614, 7.102, 0.285], ["Ru", 8.232, 6.834, 0.501], ["Ru", 6.733, 4.657, 0.548], ["Ru", 9.357, 4.391, 0.766], ["Ru", 7.858, 2.217, 0.807], ["Ru", 0.747, 1.949, 1.025], ["Ru", 9.349, 10.404, 1.063], ["Ru", 2.238, 10.138, 1.291], ["Ru", 0.741, 7.959, 1.315], ["Ru", 3.366, 7.701, 1.537], ["Ru", 1.873, 5.52, 1.584], ["Ru", 4.5, 5.253, 1.81], ["Ru", 2.998, 3.076, 1.85], ["Ru", 5.614, 2.809, 2.057], ["Ru", 4.125, 0.629, 2.114], ["Ru", 6.738, 0.367, 2.316], ["Ru", 5.62, 8.829, 2.372], ["Ru", 8.234, 8.548, 2.581], ["Ru", 6.753, 6.376, 2.634], ["Ru", 9.364, 6.108, 2.833], ["Ru", 7.88, 3.924, 2.91], ["Ru", 0.765, 3.676, 3.108], ["Ru", 8.991, 1.488, 3.147], ["Ru", 1.889, 1.223, 3.346], ["Ru", 0.753, 9.68, 3.429], ["Ru", 3.377, 9.409, 3.618], ["Ru", 1.865, 7.251, 3.666], ["Ru", 4.505, 6.979, 3.85], ["Ru", 2.99, 4.806, 3.945], ["Ru", 5.619, 4.522, 4.158], ["Ru", 4.097, 2.337, 4.212], ["Ru", 6.708, 2.066, 4.415], ["Ru", 5.559, 10.522, 4.5], ["Ru", 8.203, 10.288, 4.642], ["Ru", 6.732, 8.102, 4.749], ["Ru", 9.368, 7.816, 4.937], ["Ru", 7.891, 5.642, 4.991], ["Ru", 0.781, 5.404, 5.213], ["Ru", 9.018, 3.251, 5.235], ["Ru", 0.38, 0.775, 5.397], ["Ru", 1.879, 2.948, 5.503], ["Ru", 1.9, 8.986, 5.757], ["Ru", 2.972, 0.522, 5.809], ["Ru", 3.034, 6.554, 5.931], ["Ru", 4.51, 8.707, 6.083], ["Ru", 5.621, 6.26, 6.169], ["Ru", 4.157, 4.025, 6.288], ["Ru", 6.793, 3.745, 6.48], ["Ru", 7.865, 1.362, 6.62], ["Ru", 5.235, 1.611, 6.639], ["Ru", 9.317, 9.53, 6.848], ["Ru", 6.708, 9.86, 6.866], ["Ru", 7.85, 7.375, 7.082], ["Ru", 0.848, 7.173, 7.269], ["Ru", 9.032, 4.952, 7.366], ["Ru", 1.961, 4.682, 7.488], ["Ru", 2.891, 2.172, 7.823], ["Ru", 0.336, 1.288, 7.876], ["Ru", 4.125, 5.855, 8.148], ["Ru", 4.028, 10.226, 8.187], ["Ru", 6.674, 5.416, 8.418], ["Ru", 1.403, 9.612, 8.535], ["Ru", 5.647, 8.14, 8.578], ["Ru", 5.212, 3.409, 8.608], ["Ru", 6.692, 1.024, 8.809], ["Ru", 8.026, 3.103, 8.899], ["C", 0.756, 5.602, 8.937], ["Ru", 8.136, 9.135, 9.007], ["Ru", 0.859, 3.244, 9.186], ["Ru", 3.124, 7.944, 9.322], ["Ru", 0.39, 7.496, 9.714], ["Ru", 4.495, 1.466, 9.933], ["Ru", 1.985, 0.94, 10.0], ["Ru", 7.601, 6.9, 10.038], ["Ru", 9.062, 0.396, 10.288], ["Ru", 2.341, 5.528, 10.33], ["Ru", 4.996, 6.143, 10.376], ["Ru", 9.343, 5.01, 10.565], ["Ru", 6.77, 10.344, 10.793], ["Ru", 4.202, 9.724, 10.871], ["Ru", 6.767, 4.297, 10.873], ["Ru", 1.581, 9.246, 11.116], ["Ru", 4.174, 3.779, 11.185], ["Ru", 1.612, 3.187, 11.505], ["Ru", 8.705, 8.697, 11.508], ["Ru", 8.661, 2.639, 11.628], ["Ru", 6.053, 8.034, 11.714], ["Ru", 3.399, 7.411, 11.913], ["Ru", 6.076, 2.015, 11.971], ["Ru", 0.817, 6.819, 12.211], ["Ru", 3.418, 1.373, 12.227], ["Ru", 0.802, 0.826, 12.457], ["Ru", 7.92, 6.207, 12.482], ["Ru", 7.935, 0.247, 12.762], ["Ru", 5.295, 5.592, 12.802], ["Ru", 2.681, 5.027, 12.933], ["Ru", 5.633, 10.229, 13.061], ["Ru", 9.794, 4.433, 13.167], ["Ru", 3.049, 9.671, 13.276], ["Ru", 7.186, 3.838, 13.47], ["Ru", 0.445, 9.072, 13.579], ["Ru", 4.552, 3.232, 13.733], ["Ru", 7.547, 8.47, 13.836], ["Ru", 1.932, 2.639, 14.045], ["Ru", 4.916, 7.86, 14.075], ["Ru", 9.058, 2.071, 14.285], ["Ru", 2.305, 7.261, 14.311], ["Ru", 6.43, 1.461, 14.529], ["Ru", 9.427, 6.672, 14.55], ["Ru", 3.802, 0.872, 14.826], ["Ru", 6.803, 6.075, 14.838], ["Ru", 1.179, 0.283, 15.054], ["Ru", 4.165, 5.476, 15.126], ["Ru", 8.672, 10.314, 15.331], ["Ru", 1.557, 4.897, 15.346]], "upper_crystal": {"fills_the_heights_above_A": 15.476, "vectors_A": [[-9.7382, 0.0, 0.0], [-0.3638, -10.6345, 0.0], [-2.6212, -0.5951, 0.2604]], "atoms_A": [["Ru", 1.556, 4.893, 15.367], ["Ru", 1.933, 2.651, 14.022]]}}, "run_times": ["relaxations of the guest in the boundary's holes, on the learned potential PET-MAD (234 atoms): 851 s on 32 vCPUs (AMD EPYC).", "r²SCAN relaxation of the boundary with its guest, in our DFT code (234 atoms): 24 s on one H200.", "r²SCAN single points of the grains' perfect crystals, in our DFT code, 2 runs (2 atoms): 8 to 21 s each on one H200.", "r²SCAN relaxation of the clean boundary, in our DFT code (232 atoms): 12 s on one H200.", "relaxations of the guest in the perfect crystal's holes, on the learned potential PET-MAD (145 atoms): 63 s on 16 vCPUs (Intel Xeon).", "r²SCAN relaxation of the guest in the perfect crystal, in our DFT code, 3 runs (144 to 145 atoms): 190 to 307 s each on 16 vCPUs (AMD EPYC).", "r²SCAN single point of the perfect supercell, in our DFT code (144 atoms): 56 s on 16 vCPUs (AMD EPYC).", "r²SCAN single point of the guest in the perfect crystal, in our DFT code (145 atoms): 96 s on one H200.", "r²SCAN single point of the perfect supercell, in our DFT code (144 atoms): 72 s on one H200.", "PBEsol relaxation of the bulk, in our DFT code (2 atoms): 8 s on 16 vCPUs (AMD EPYC).", "PBEsol single point of the guest in the perfect crystal, in our DFT code (145 atoms): 54 s on one H200.", "PBEsol single point of the perfect supercell, in our DFT code (144 atoms): 40 s on one H200.", "RPBE relaxation of the bulk, in our DFT code (2 atoms): 9 s on 16 vCPUs (AMD EPYC).", "RPBE single point of the guest in the perfect crystal, in our DFT code (145 atoms): 67 s on one H200.", "RPBE single point of the perfect supercell, in our DFT code (144 atoms): 44 s on one H200.", "r²SCAN single point of the bicrystal with its guests, in our DFT code (234 atoms): 183 s on one H200.", "PBEsol single point of the bicrystal with its guests, in our DFT code (234 atoms): 85 s on one H200.", "PBEsol single points of the grains' perfect crystals, in our DFT code (2 atoms): 9 s on one H200.", "RPBE single point of the bicrystal with its guests, in our DFT code (234 atoms): 52 s on one H200.", "RPBE single points of the grains' perfect crystals, in our DFT code (2 atoms): 10 s on one H200.", "r²SCAN single point of the bicrystal, in our DFT code (232 atoms): 176 s on one H200.", "PBEsol single point of the bicrystal, in our DFT code (232 atoms): 81 s on one H200.", "RPBE single point of the bicrystal, in our DFT code (232 atoms): 50 s on one H200.", "r²SCAN transmission in our DFT code, 2 runs (349 to 350 atoms): 325 to 363 s each on one H200.", "PBEsol transmission in our DFT code, 2 runs (349 to 350 atoms): 302 to 304 s each on one H200.", "LAK transmission in our DFT code, 2 runs (349 to 350 atoms): 374 to 375 s each on one H200.", "r²SCAN relaxation of the boundary with its guests taken out again, in our DFT code (232 atoms): 19 s on one H200."]}